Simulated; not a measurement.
{"formula": "BaCuInS3", "space_group": "Cmcm", "property": "band gap under pressure", "method": {"name": "r²SCAN, from cells of slightly less and more volume with the shape and atoms relaxed, at 0 K", "program": "dft", "known_error": "In our tests of r²SCAN on nine mostly stiff crystals without moments, the gap's dE/d ln V was on average 1.0 eV from the measured one and its dE/dP 7 meV per GPa, though a soft crystal's error per GPa can be many times that."}, "notes": ["The remaining notes are on the crystal's structure and ground state.", "r²SCAN puts Cu's and Ag's filled d levels too high, so such a compound's gap is typically 0.6 to 1.1 eV too narrow, and can close."], "values": {"gap_slope_with_pressure_meV_per_GPa": 55.9, "gap_slope_with_log_volume_eV": -3.21, "least_direct_gap_slope_with_log_volume_eV": -3.18, "hydrostatic_bulk_modulus_GPa": 57.4}, "structure": {"cell": {"a": 3.962, "b": 13.2, "c": 10.195}, "sites": [["Ba", "4c", 0, 0.2548, 0.25], ["Cu", "4c", 0, 0.5375, 0.25], ["In", "4a", 0, 0, 0], ["S", "4c", 0, 0.9388, 0.25], ["S", "8f", 0, 0.3712, 0.5538]], "relaxed_in": "r²SCAN", "starting_structure": "a calculated one from the Alexandria database"}, "ground_state": {"method": "r²SCAN", "program": "dft", "energy_above_hull_meV_per_atom": 46, "band_gap_eV": 0.69, "magnetic_order": "none"}, "notes_on_the_results": {"notes": ["With 2% less and more volume (steps of 0.02 in ln V), and the shape and atoms relaxed, the pressure changes by +1.21 and −1.09 GPa, which is a bulk modulus of 57.4 GPa. Each 1% of volume changes a by 0.25%, b by 0.41% and c by 0.34%.", "The r²SCAN gap changes by +64 meV when squeezed and by −64 meV when stretched, so dE/d ln V is −3.21 eV and dE/dP is 55.9 meV per GPa.", "The least direct gap changes by +64 meV when squeezed and by −63 meV when stretched, so its dE/d ln V is −3.18 eV and its dE/dP is 55.4 meV per GPa."]}, "run_times": {"this_property": ["r²SCAN relaxation in a fixed cell, 6 runs (12 atoms, 180 k-points): from 9 s to 15 s (both of those: 3 steps) on 16 vCPUs (AMD EPYC), summing to 75 s.", "r²SCAN single point with band energies, 3 runs (12 atoms, 96 k-points, bands at 32 k-points): 10 to 23 s each on 4 vCPUs (AMD EPYC), summing to 54 s.", "Together these used 24 vCPU-minutes."]}}